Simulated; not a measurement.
{"formula": "Cs2U3MoO12", "space_group": "R-3m", "property": "effective masses", "method": {"name": "r²SCAN+U without spin–orbit coupling or phonons, as the bare bands' conductivity masses, averaged over each edge's carriers at 300 K", "program": "The DFT code and BoltzTraP2 26.3.1", "known_error": "We have no test on magnets or on bands as narrow as its electrons', whose masses depend strongly on the functional and the U, and whose real carriers often hop as small polarons."}, "notes": ["A carrier's mass is the harmonic mean over directions.", "The distance to the next band is the least at one k-point, among the states within 0.1 eV of the edge.", "A density-of-states mass is that of one band with both spins which would hold as many carriers.", "The moments are held in their order, which a real crystal may have lost at 300 K. Another order, even of nearly the same energy, can halve or double a heavy mass.", "These masses can depend strongly on the U, and with the same U two codes differed by a quarter in one of our tests. Real carriers in such a crystal may hop as small polarons, which are left out.", "In reality an actinide's 5f bands are much changed by spin–orbit coupling and by correlation, which are left out, so the figures for any edge that is made of them are only a rough guide.", "Coordinates of k are in the reciprocal axes of the conventional cell.", "The remaining notes are on the crystal's structure and ground state.", "The gap in r²SCAN+U may be too narrow, but a U on Mo or W can also open a gap in a crystal that is really a metal.", "r²SCAN+U can choose the wrong magnetic order, or give one to a crystal that really has none."], "caution": "Some of these results are doubtful; see the notes after them.", "structure": {"cell": {"a": 7.897, "c": 18.353}, "sites": [["Cs", "6c", 0, 0, 0.372], ["U", "9d", 0.5, 0, 0.5], ["Mo", "3a", 0, 0, 0], ["O", "18h", 0.1204, 0.8796, 0.9371], ["O", "18h", 0.127, 0.873, 0.1934]], "relaxed_in": "r²SCAN+U (U = 1 eV on uranium and 2.7 eV on Mo)", "starting_structure": "a calculated one from the Alexandria database"}, "values": {"electron_mass_mₑ": 8.0, "electron_masses_by_direction_mₑ": {"in the ab plane": 13, "along c": 4.5}, "electron_density_of_states_mass_mₑ": 6.8, "effective_density_of_conduction_states_at_300_K_per_cm3": 4.5e+20, "conduction_bottom_at": "zone-boundary point k = (0, 0, 1.5)", "distance_to_the_next_conduction_band_of_its_spin_eV": 0.1, "distance_to_the_conduction_bottom_of_the_other_spin_eV": 0.12, "hole_mass_mₑ": 1.4, "hole_masses_by_direction_mₑ": {"in the ab plane": 1.7, "along c": 1.1}, "hole_density_of_states_mass_mₑ": 1.4, "effective_density_of_valence_states_at_300_K_per_cm3": 4.1e+19, "valence_top_at": "Γ", "distance_to_the_next_valence_band_of_its_spin_eV": 0.0, "distance_to_the_valence_top_of_the_other_spin_eV": 1.51}, "ground_state": {"method": "r²SCAN+U", "program": "dft", "energy_above_hull_meV_per_atom": 67, "magnetic_order": "ferromagnetic"}, "notes_on_the_results": {"notes": ["Two bands of one spin meet at the valence top, to within 5 meV.", "HSE06 puts the conduction bottom at zone-boundary point k = (0, 0.5, 1), so the electrons' masses may differ from these."]}, "run_times": {"this_property": ["r²SCAN+U single point with band energies, 5 runs (18 atoms, 256 k-points, spin-polarised): from 62 s (bands at 52 k-points) to 2.5 min (bands at 320 k-points) on 16 vCPUs, summing to 9.6 min.", "BoltzTraP2, band interpolation and Boltzmann transport (18 atoms, 14 bands, 212 irreducible k-points): 9 s on 4 vCPUs (AMD EPYC).", "Together these used 2.6 vCPU-hours."]}}